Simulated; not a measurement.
{"formula": "Ba6NiPtAu2", "space_group": "R3", "property": "orbital make-up of the electronic states", "method": {"name": "r²SCAN, with Löwdin's projections of the states", "program": "our DFT code", "known_error": "In our tests on 61 crystals, our DFT code and VASP agreed within 0.05 eV on a centre and 1 point on a share nine times in ten, but another choice of orbitals often changes a share by 10 to 60% of itself, and typically moves a centre by 0.1 eV, or by 0.3 for an early metal's d and 0.7 for a metal's p."}, "notes": ["Our DFT code projects the states on free atoms' orbitals, made orthogonal by Löwdin's method, and our own script averages over energy, so counts and shares are approximate.", "A shell's centre is the mean energy of the middle 80% of its filled states, over all its element's atoms, and its marks are the means around their 10% and 90% points. Its count includes its share of the bonds, so a formally empty shell has one too.", "Energies are from the Fermi level, and states are counted down to −12 eV, or −17 for Ba 5p. A shell may have gaps between its marks, so its centre is a mean and needn't be a level. Weight in a distant band can pull a mark far out, and the centre too.", "Densities of states are of both spins, and are converged to about 5%, except beside narrow peaks and in dips. Those at the Fermi level are averaged over about 0.1 eV, so beside a steep edge they take in its tail.", "The rest of the states lies in shells that aren't named, such as most elements' outer s, or in no orbital, as between the atoms. Most metals' empty p shells aren't projected on, so their neighbours' counts and shares take in part of that weight.", "The empty d shell of Ba is projected on for the shares, and not for the counts.", "The d shell of Ba is wide enough to take in part of the neighbours' states, so its weight at the Fermi level can be too high.", "These states are calculated without spin–orbit coupling, which would split Au 5d, Ba 5p and Pt 5d."], "structure": {"cell": {"a": 7.997, "c": 22.218}, "sites": [["Ba", "9b", 0.0061, 0.3646, 0], ["Ba", "9b", 0.0072, 0.6422, 0.4998], ["Ni", "3a", 0, 0, 0.7462], ["Pt", "3a", 0, 0, 0.2459], ["Au", "3a", 0, 0, 0.4293], ["Au", "3a", 0, 0, 0.9288]], "relaxed_in": "r²SCAN", "starting_structure": "a calculated one from the Alexandria database"}, "values": {"filled_shells": {"Ba 5p": {"electrons_per_atom": 6.0, "centre_eV": -14.16, "lower_mark_eV": -14.4, "upper_mark_eV": -14.0}, "Ni 3d": {"electrons_per_atom": 9.2, "centre_eV": -1.15, "lower_mark_eV": -1.2, "upper_mark_eV": -1.1}, "Pt 5d": {"electrons_per_atom": 9.5, "centre_eV": -2.81, "lower_mark_eV": -2.9, "upper_mark_eV": -2.7}, "Au 5d": {"electrons_per_atom": 9.9, "centre_eV": -4.7, "lower_mark_eV": -4.8, "upper_mark_eV": -4.6}}, "states_at_the_fermi_level_per_eV_per_atom": 0.46, "mean_states_per_eV_per_atom_in_ranges_from_the_fermi_level": {"−1.5 to 0 eV": 1.07, "−0.3 to 0 eV": 0.65, "0 to 0.3 eV": 0.58, "0 to 1.5 eV": 1.12}, "shares_at_the_fermi_level_percent": {"Ba 5d": 61, "Ni 3d": 3, "Pt 5d": 1, "Au 5d": 1, "the rest": 34}, "states_at_the_fermi_level_per_eV_per_atom_of_its_element": {"Ba 5d": 0.47, "Ni 3d": 0.15, "Pt 5d": 0.051, "Au 5d": 0.015}}, "ground_state": {"method": "r²SCAN", "program": "our DFT code", "energy_above_hull_meV_per_atom": 93, "magnetic_order": "none"}, "notes_on_the_results": {"notes": ["Within 1.5 eV of the Fermi level the density of states, per eV and atom and averaged over about 0.1 eV, is highest (4.78) at −1.15 eV. It stays above half of that from −1.23 to −1.07 eV. Unaveraged, it is under 0.002, as in a gap or a very light band, from about −1.66 to −1.21 eV."]}, "run_times": {"this_property": ["Our DFT code, r²SCAN single point with density of states, 2 runs (10 atoms, 6×6×6 k-mesh, 10×10×10 k-mesh for the density of states): 83 to 96 s each on 16 vCPUs (AMD EPYC).", "Of these, the runs added for the analysis of the shells (methods run: r²SCAN) used 22 vCPU-minutes.", "Of these, the runs added for the analysis of the Fermi level (methods run: r²SCAN) used 26 vCPU-minutes.", "A calculation may also rest on runs that weren't added for it."]}}